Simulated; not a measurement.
{"formula": "Sc4SbTe3", "space_group": "I4/mmm", "property": "electron–phonon coupling and superconductivity", "method": {"name": "Harmonic phonons and their coupling to the electrons by linear response in r²SCAN, without spin–orbit coupling, and then the isotropic Eliashberg equations, with an assumed μ* of 0.13, the conventional value (arXiv:cond-mat/9604124), which we take at the phonons' root mean square energy", "program": "dft", "known_error": "In our tests on 39 superconductors it gave 0.3 to 5.5 times the measured transition temperature, and typically 1.3 times, on 20 its λ was typically 1.5 times the value inferred from experiment, and a few metals that hardly superconduct, or don't, got transitions of up to 12 K."}, "notes": ["The mesh of phonons stands for a supercell 12 Å wide. The electrons' smearing of 0.4 eV, with which the phonons were calculated, can hide a weak charge-density wave. For the sums over the Fermi surface, the phonons and their coupling were interpolated onto a much denser mesh.", "Spin fluctuations are left out, and if they are strong here they would lower the transition, or remove it.", "A transition temperature of zero means that none was found down to 0.1 K.", "Our own script gets the gap at 0 K, which is Δ and not 2Δ, from the isotropic transition by Mitrović's fit, the coherence length from that gap, and the penetration depth from λ and the plasma energy, as means over directions for a crystal without defects."], "caution": "Some of these results are doubtful; see the notes after them.", "structure": {"cell": {"a": 5.857, "c": 11.736}, "sites": [["Sc", "4c", 0, 0.5, 0], ["Sc", "4e", 0, 0, 0.2422], ["Sb", "2a", 0, 0, 0], ["Te", "2b", 0, 0, 0.5], ["Te", "4d", 0, 0.5, 0.25]], "relaxed_in": "r²SCAN+rVV10", "starting_structure": "a calculated one from the Alexandria database"}, "values": {"electron_phonon_coupling_lambda": 0.4, "lambda_by_the_element_that_moves": {"Sc": 0.2, "Sb": 0.04, "Te": 0.16}, "three_lowest_branches_share_of_lambda_percent": 16, "most_strongly_coupled_share_of_the_zone_that_gives_half_of_lambda_percent": 38, "superconducting_temperature_K": 0.25, "superconducting_temperature_at_other_mu_star_K": {"0.10": 0.6, "0.16": 0}, "superconducting_temperature_anisotropic_K": 0.72, "superconducting_temperature_by_mcmillans_formula_K": 0.29, "superconducting_temperature_by_allen_and_dynes_formula_K": 0.29, "superconducting_gap_meV": 0.038, "london_penetration_depth_nm": 58, "coherence_length_nm": 2100, "sommerfeld_coefficient_with_phonon_enhancement_mJ_per_K2_per_mol_of_formula_units": 15, "states_of_both_spins_at_fermi_level_per_eV_per_atom": 0.56, "plasma_energy_eV": 4.0, "root_mean_square_fermi_speed_1e6_m_per_s": 0.53, "coupling_weighted_logarithmic_mean_phonon_energy_meV": 14, "coupling_weighted_root_mean_square_phonon_energy_meV": 16, "lambda_times_mean_square_phonon_energy_meV2": 100, "phonon_energy_below_which_half_of_lambda_lies_meV": 15, "highest_phonon_energy_meV": 27}, "ground_state": {"method": "r²SCAN+rVV10", "program": "dft", "energy_above_hull_meV_per_atom": 50, "magnetic_order": "none"}, "notes_on_the_results": {"notes": ["The values aren't for the structure given, but for the one to which it relaxes again in r²SCAN without dispersion forces, where its volume is 1.3% larger.", "The anisotropic transition temperature is from equations that let the gap vary over the Fermi surface, and follow the density of states away from the Fermi level. At a quarter of that temperature, the middle 90% of the states at the Fermi level have gaps of 0.017 to 0.134 meV, a spread of 211% of their mean. With a transition under 1 K, that spread is unsure, and isn't among the values.", "With an eighth of the points on the mesh for the Fermi surface, λ comes out within 1%, and the transition within 0.1 K. The full mesh's density of states is within 3% of the converged one. The phonons' own mesh wasn't refined. The phonons were calculated directly at none of the wavevectors that would double the primitive cell, so an instability there could be missed.", "A run warned that the anisotropic equations gave gaps of both signs. An assumed μ* can then stand for too little repulsion, so their transition temperature may be too high."]}, "run_times": {"this_property": ["r²SCAN single point, 2 runs (8 atoms): 3 s (75 k-points) and 14 s (432 k-points) on 4 vCPUs.", "r²SCAN relaxation (8 atoms, 200 k-points, 4 steps): 14 s on 4 vCPUs (Intel Xeon 6975P-C).", "r²SCAN DFPT electron–phonon coupling with its ground state, Boltzmann resistivity and Eliashberg equations (8 atoms, 243 k-points, 9-point q-mesh, 4,608-point fine k- and q-mesh): 43 min on 60 vCPUs (AMD EPYC).", "Together these used 43 vCPU-hours."]}}